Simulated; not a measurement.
{"formula": "H3PO4", "space_group": "P2_1/c", "property": "phonon spectrum", "method": {"name": "harmonic phonons by finite displacements in r²SCAN+rVV10", "program": "The DFT code for the forces and phonopy 4.13 for the interpolation, with our own scripts for the force constants and sums", "known_error": "In our tests of r²SCAN on insulators without moments, the highest optical frequency at Γ, without any longitudinal shift, was typically 1.3% from the measured one (91 crystals) and the entropy at 298 K 1.2% (62), with nine in ten within about 6 and 4%, but one soft polar mode was 30% too low."}, "notes": ["The force constants are from frozen waves at 8 distinct wavevectors, on a superlattice that is at least 9 Å across.", "The LO–TO splitting is from Born charges and ε∞ found by perturbation theory with r²SCAN.", "The optical frequencies at Γ are without the shift of the longitudinal modes.", "The sums over the modes are given whether or not the crystal survives to each temperature, and leave out anharmonicity and thermal expansion.", "The low modes, which move whole molecules or free atoms against one another, weren't tested against measurement.", "An instability between the calculated wavevectors could be missed, as could a weak one to a uniform strain.", "The Debye temperature is that of a Debye spectrum with the same mean frequency, and can lie far from the usual one, which rests on the sound waves.", "Wavevectors q are in the reciprocal axes of the conventional cell.", "The remaining notes are on the crystal's structure and ground state.", "In a crystal of molecules, the gap in r²SCAN+rVV10 was typically 35 to 45% narrower than by G₀W₀ in our tests."], "caution": "Some of these results are doubtful; see the notes after them.", "structure": {"cell": {"a": 5.626, "b": 4.752, "c": 11.34, "beta": 94.64}, "sites": [["H", "4e", 0.0297, 0.1471, 0.3235], ["H", "4e", 0.226, 0.0607, 0.962], ["H", "4e", 0.355, 0.0174, 0.6731], ["P", "4e", 0.2936, 0.6857, 0.8628], ["O", "4e", 0.1841, 0.113, 0.3747], ["O", "4e", 0.2098, 0.6799, 0.2467], ["O", "4e", 0.2231, 0.6442, 0.4722], ["O", "4e", 0.4321, 0.155, 0.6196]], "relaxed_in": "r²SCAN+rVV10", "starting_structure": "a calculated one from the Materials Project"}, "values": {"has_imaginary_modes": false, "highest_frequency_cm-1": 3530, "optical_frequencies_at_gamma_cm-1": [59, 59, 77, 81, 84, 86, 93, 96, 99, 134, 138, 140, 145, 175, 177, 186, 208, 212, 217, 226, 239, 342, 346, 353, 360, 378, 382, 387, 390, 439, 453, 462, 479, 483, 490, 505, 507, 519, 524, 527, 527, 552, 566, 633, 646, 796, 800, 842, 842, 885, 894, 906, 907, 912, 916, 925, 926, 988, 996, 1001, 1004, 1035, 1041, 1047, 1051, 1081, 1082, 1085, 1088, 1102, 1123, 1159, 1218, 1239, 1244, 1251, 1281, 1284, 1285, 1299, 1299, 2653, 2656, 2660, 2664, 2808, 2812, 2936, 3025, 3470, 3470, 3474, 3475], "highest_longitudinal_frequency_at_gamma_cm-1": 3530, "frequencies_at_zone_boundary_cm-1": {"q = (0, 0, 1/2)": [36, 36, 40, 40, 56, 56, 75, 75, 96, 96, 102, 102, 133, 133, 144, 144, 175, 175, 202, 202, 215, 215, 234, 234, 345, 345, 356, 356, 380, 380, 389, 389, 444, 444, 478, 478, 487, 487, 506, 506, 522, 522, 527, 527, 561, 561, 640, 640, 798, 798, 848, 848, 893, 893, 907, 907, 916, 916, 926, 926, 998, 998, 1009, 1009, 1038, 1038, 1050, 1050, 1084, 1084, 1090, 1090, 1114, 1114, 1218, 1218, 1242, 1242, 1282, 1282, 1284, 1284, 1300, 1300, 2654, 2654, 2663, 2663, 2810, 2810, 3027, 3027, 3470, 3470, 3474, 3474], "q = (1/2, 0, 1/2)": [49, 49, 58, 58, 72, 72, 78, 78, 104, 104, 111, 111, 129, 129, 135, 135, 152, 152, 195, 195, 222, 222, 254, 254, 344, 344, 367, 367, 384, 384, 393, 393, 446, 446, 481, 481, 491, 491, 505, 505, 513, 513, 544, 544, 603, 603, 623, 623, 815, 815, 830, 830, 892, 892, 902, 902, 906, 906, 914, 914, 985, 985, 1002, 1002, 1025, 1025, 1065, 1065, 1089, 1089, 1098, 1098, 1145, 1145, 1173, 1173, 1238, 1238, 1275, 1275, 1289, 1289, 1297, 1297, 2684, 2684, 2761, 2761, 2869, 2869, 2922, 2922, 3472, 3472, 3473, 3473], "q = (1/2, 0, 0)": [50, 53, 53, 58, 66, 70, 78, 81, 98, 107, 111, 114, 130, 130, 135, 136, 149, 156, 188, 198, 223, 226, 247, 257, 342, 350, 363, 368, 381, 389, 390, 392, 442, 454, 472, 479, 491, 495, 495, 509, 511, 527, 537, 547, 606, 610, 616, 619, 812, 818, 828, 831, 890, 897, 899, 902, 904, 906, 914, 916, 982, 987, 999, 1002, 1017, 1051, 1053, 1068, 1085, 1087, 1094, 1099, 1132, 1156, 1169, 1177, 1236, 1241, 1273, 1276, 1287, 1292, 1297, 1298, 2681, 2691, 2740, 2777, 2856, 2905, 2907, 2922, 3471, 3472, 3472, 3473], "q = (1/2, 1/2, 1/2)": [58, 58, 78, 78, 95, 95, 96, 96, 114, 114, 128, 128, 135, 135, 142, 142, 167, 167, 173, 173, 238, 238, 247, 247, 316, 316, 333, 333, 380, 380, 381, 381, 464, 464, 473, 473, 496, 496, 506, 506, 521, 521, 524, 524, 619, 619, 636, 636, 820, 820, 826, 826, 893, 893, 893, 893, 901, 901, 902, 902, 968, 968, 996, 996, 1033, 1033, 1041, 1041, 1106, 1106, 1115, 1115, 1152, 1152, 1162, 1162, 1267, 1267, 1270, 1270, 1296, 1296, 1299, 1299, 2689, 2689, 2700, 2700, 2867, 2867, 2867, 2867, 3498, 3498, 3501, 3501], "q = (1/2, 1/2, 0)": [61, 61, 74, 74, 87, 87, 102, 102, 116, 116, 130, 130, 134, 134, 142, 142, 165, 165, 175, 175, 237, 237, 249, 249, 316, 316, 333, 333, 376, 376, 385, 385, 463, 463, 474, 474, 495, 495, 508, 508, 519, 519, 525, 525, 619, 619, 636, 636, 820, 820, 825, 825, 892, 892, 894, 894, 900, 900, 903, 903, 968, 968, 995, 995, 1034, 1034, 1042, 1042, 1099, 1099, 1121, 1121, 1154, 1154, 1159, 1159, 1267, 1267, 1270, 1270, 1296, 1296, 1299, 1299, 2689, 2689, 2700, 2700, 2863, 2863, 2871, 2871, 3497, 3497, 3502, 3502], "q = (0, 1/2, 0)": [61, 61, 68, 68, 87, 87, 92, 92, 102, 102, 109, 109, 138, 138, 152, 152, 186, 186, 192, 192, 232, 232, 236, 236, 321, 321, 327, 327, 380, 380, 382, 382, 469, 469, 481, 481, 484, 484, 496, 496, 509, 509, 525, 525, 593, 593, 652, 652, 817, 817, 822, 822, 898, 898, 902, 902, 911, 911, 914, 914, 968, 968, 1014, 1014, 1028, 1028, 1034, 1034, 1104, 1104, 1129, 1129, 1159, 1159, 1164, 1164, 1248, 1248, 1254, 1254, 1298, 1298, 1303, 1303, 2656, 2656, 2660, 2660, 2887, 2887, 2890, 2890, 3491, 3491, 3519, 3519], "q = (0, 1/2, 1/2)": [64, 64, 65, 65, 90, 90, 90, 90, 104, 104, 109, 109, 138, 138, 152, 152, 185, 185, 191, 191, 232, 232, 238, 238, 321, 321, 327, 327, 379, 379, 383, 383, 470, 470, 481, 481, 483, 483, 497, 497, 506, 506, 526, 526, 592, 592, 652, 652, 818, 818, 821, 821, 900, 900, 900, 900, 913, 913, 913, 913, 968, 968, 1016, 1016, 1024, 1024, 1034, 1034, 1107, 1107, 1128, 1128, 1160, 1160, 1163, 1163, 1248, 1248, 1254, 1254, 1299, 1299, 1302, 1302, 2656, 2656, 2660, 2660, 2885, 2885, 2892, 2892, 3491, 3491, 3518, 3518]}, "dispersion_cm-1": {"(ζ, 0, 0)": {"ζ = 0": [0, 0, 0, 59, 59, 77, 81, 84, 86, 93, 96, 99, 134, 138, 140, 145, 175, "…", 3025, 3470, 3470, 3474, 3475], "ζ = 1/4*": [34, 37, 56, 59, 64, 70, 82, 82, 85, 97, 109, 114, 130, 134, 139, "…", 2982, 3470, 3470, 3473, 3474], "ζ = 1/2": [50, 53, 53, 57, 66, 70, 78, 81, 98, 107, 111, 114, 130, 130, 135, 136, "…", 2922, 3471, 3472, 3472, 3473]}, "(0, ζ, 0)": {"ζ = 0": [0, 0, 0, 59, 59, 77, 81, 86, 86, 93, 97, 99, 134, 138, 140, 148, 175, "…", 3025, 3470, 3470, 3475, 3530], "ζ = 1/4*": [21, 43, 60, 65, 69, 82, 85, 95, 101, 102, 108, 113, 133, 133, 138, "…", 2964, 3479, 3481, 3500, 3527], "ζ = 1/2": [61, 61, 68, 68, 87, 87, 92, 92, 102, 102, 109, 109, 138, 138, 152, 152, 186, 186, 192, 192, 232, 232, 236, 236, 321, 321, 327, 327, 380, 380, "…", 2660, 2660, 2887, 2887, 2890, 2890, 3491, 3491, 3519, 3519]}, "(0, 0, ζ)": {"ζ = 0": [0, 0, 0, 59, 59, 77, 81, 84, 86, 93, 96, 99, 134, 138, 141, 145, 175, "…", 3029, 3470, 3470, 3474, 3475], "ζ = 1/4*": [19, 20, 29, 53, 54, 73, 76, 78, 92, 94, 99, 102, 134, 136, 142, "…", 3025, 3028, 3470, 3470, 3474, 3475], "ζ = 1/2": [36, 36, 40, 40, 56, 56, 75, 75, 96, 96, 102, 102, 133, 133, 144, 144, 175, 175, 202, 202, 215, 215, 234, 234, 345, 345, 356, 356, 380, 380, "…", 2663, 2663, 2810, 2810, 3027, 3027, 3470, 3470, 3474, 3474]}}, "density_of_states": {"bin_width_cm-1": 200, "percent_of_modes": [20, 13, 14, 3, 15, 14, 9, 0, 0, 0, 0, 0, 0, 4, 4, 0, 0, 4]}, "mean_frequency_cm-1": 924, "mean_frequency_by_element_cm-1": {"H": 1581, "P": 629, "O": 505}, "debye_temperature_of_the_mean_frequency_K": 1772, "widest_gap_cm-1": 1350, "branch_groups": [{"branches": 24, "range_cm-1": [0, 257], "kinetic_energy_percent": {"O": 80, "P": 16}}, {"branches": 8, "range_cm-1": [315, 396], "kinetic_energy_percent": {"O": 87}}, {"branches": 16, "range_cm-1": [439, 652], "kinetic_energy_percent": {"O": 57, "H": 27, "P": 16}}, {"branches": 4, "range_cm-1": [796, 854], "kinetic_energy_percent": {"H": 95}}, {"branches": 8, "range_cm-1": [885, 932], "kinetic_energy_percent": {"O": 50, "H": 47}}, {"branches": 16, "range_cm-1": [968, 1218], "kinetic_energy_percent": {"O": 45, "P": 29, "H": 26}}, {"branches": 8, "range_cm-1": [1235, 1303], "kinetic_energy_percent": {"H": 89}}, {"branches": 8, "range_cm-1": [2653, 3029], "kinetic_energy_percent": {"H": 93}}, {"branches": 4, "range_cm-1": [3470, 3530], "kinetic_energy_percent": {"H": 94}}], "zero_point_energy_meV_per_atom": 171.8, "vibrational_free_energy_meV_per_atom": {"50 K": 172, "100 K": 170, "200 K": 164, "298 K": 153, "600 K": 96, "1000 K": -21}, "vibrational_entropy_J_per_K_mol_atoms": {"50 K": 1.4, "100 K": 4.0, "200 K": 8.7, "298 K": 12.7, "600 K": 23.0, "1000 K": 32.9}, "isochoric_heat_capacity_J_per_K_mol_atoms": {"50 K": 2.5, "100 K": 5.0, "200 K": 8.7, "298 K": 11.8, "600 K": 17.6, "1000 K": 20.7}, "isochoric_specific_heat_at_298_K_J_per_g_K": 0.96, "mean_on_site_force_constant_N_per_m": {"H": 210, "P": 1075, "O": 458}, "rms_displacement_along_one_axis_at_298_K_Å": null, "rms_displacement_along_one_axis_at_0_K_Å": null, "rms_displacement_by_axis_at_298_K_Å": null}, "measured": ["Measured: heat capacity 25.35 cal/(mol K) (single crystal, 298.16 K, calorimetry).", "Measured: heat capacity 106.1 J/(mol K) (298 K).", "Measured: standard entropy 26.41 cal/(mol K) (single crystal, 298.16 K, calorimetry).", "Measured: standard entropy 110.5 J/(mol K) (monoclinic, 298 K)."], "ground_state": {"method": "r²SCAN+rVV10", "program": "dft", "energy_above_hull_meV_per_atom": 0, "magnetic_order": "none"}, "notes_on_the_results": {"notes": ["No mode is imaginary at the wavevectors that were calculated. Between them the interpolation dips to 11i cm⁻¹ in a few modes, which is probably its own error. Calculated directly at q = (0, 1/8, 0), where it gave 10i, the lowest mode is 20 cm⁻¹.", "The zone's boundary is listed only where a wave doubles the cell. The softest mode there has 66% of its kinetic energy on O and 31% on P.", "The displacements are unsettled and may be far off, and the sums at 50 to 200 K are less sure than the rest, since they rest on the longest waves, which the interpolation makes too soft.", "The dispersion's lines are in the reciprocal axes of the conventional cell, and run from Γ up to the wave that doubles the primitive cell. A point with * is interpolated, which is least sure for the lowest branches, and can make a real mode imaginary. At ζ = 0 the longitudinal modes have their shift for that direction. On a superlattice under 10 Å across, a low mode with * can be off by half or more, as one was in our test of HfVGe. Here the interpolation may well make the lowest modes too soft. Only the lowest and the highest modes are listed, and … stands for the rest."]}, "run_times": {"this_property": ["r²SCAN+rVV10 single point (32 atoms, 32 k-points): 13 s on 4 vCPUs (AMD EPYC).", "r²SCAN+rVV10 single point, 243 runs: from 4 s (32 atoms, 32 k-points) to 2.0 min (256 atoms, 8 k-points) on 16 vCPUs, summing to 70 min.", "r²SCAN DFPT permittivity and Born charges with their ground state (32 atoms, 32 k-points, further k-points of its own for the field's response): 12 s on 16 vCPUs (Intel Xeon).", "phonopy, phonon spectrum and thermal properties from given force constants (32 atoms): 13 s on 4 vCPUs (AMD EPYC).", "phonopy, phonon density of states from given force constants (32 atoms): 5 s on 4 vCPUs (AMD EPYC).", "phonopy, phonon dispersion from given force constants (32 atoms): 2 s on 4 vCPUs (AMD EPYC).", "Together these used 19 vCPU-hours."]}}